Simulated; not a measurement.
{"formula": "MoCrCo2", "space_group": "P4/mmm", "property": "magnetic ground state among collinear orders", "method": {"name": "r²SCAN", "program": "dft", "known_error": "On metals of V to Ni other than oxides and halides in our tests, it told rightly whether a magnet has a net moment or is an antiferromagnet in 82 of 96, made strong magnets' net moments 14% too large on average, and gave moments to 13 of 22 that have no magnetic order. Its competing phases and elements may have used any of our builds. Put on one zero, their energies agreed within 0.13 meV per atom in nine of ten, but about one magnetic run in fifty ended in another state."}, "notes": ["The moments are spins alone, and a site's is that within a sphere whose radius is about 0.4 of its atom's shortest bond.", "Moments that are too large can reverse the polarisation's sign, as they do in iron.", "r²SCAN puts the magnetic metals Cr, Fe and Co too low in energy beside many of their compounds, so one that has been made can seem unstable, most of all where that element is among its competing phases.", "In our tests r²SCAN made most magnetic metals' net moments too large, a few by over half. A weak moment can be several times too large, and even a large one may not be real."], "caution": "Some of these results are doubtful; see the notes after them.", "structure": {"cell": {"a": 3.706, "c": 3.57}, "sites": [["Mo", "1a", 0, 0, 0], ["Cr", "1c", 0.5, 0.5, 0], ["Co", "2e", 0, 0.5, 0.5]], "relaxed_in": "r²SCAN", "starting_structure": "a calculated one from the Alexandria database"}, "values": {"magnetic_order": "ferrimagnetic", "kind_of_order_is_decided_in_this_method": true, "net_moment_μB_per_formula_unit": 1.12, "magnetisation_T": 0.27, "site_moments_μB": {"Mo": -0.42, "Cr": 1.86, "Co": [1.18, -1.54]}, "spin_polarisation_at_fermi_level_percent": -10, "list_of_orders": [{"order": "the ground state's order (spins opposed in half of the Co–Cr pairs at 2.56 Å, all of the Co–Co pairs at 2.59 Å, all at 3.59 Å and none of the Cr–Cr pairs at 3.66 Å)", "energy_meV_per_magnetic_atom": -59}, {"order": "spins opposed in half of the Co–Cr pairs at 2.56 Å, all of the Co–Co pairs at 2.59 Å, none at 3.59 Å and none of the Cr–Cr pairs at 3.66 Å", "energy_meV_per_magnetic_atom": -34}, {"order": "spins opposed in half of the Co–Cr pairs at 2.56 Å, half of the Co–Co pairs at 2.59 Å, all at 3.59 Å and all of the Cr–Cr pairs at 3.66 Å", "energy_meV_per_magnetic_atom": -15.0}, {"order": "parallel spins on Cr with Co opposed (0.3 μB on Co)", "energy_meV_per_magnetic_atom": 0}]}, "ground_state": {"method": "r²SCAN", "program": "dft", "energy_above_hull_meV_per_atom": 195}, "notes_on_the_results": {"notes": ["By their coarse meshes of k-points, the list's energies can be several meV off.", "The polarisation is averaged over about 0.1 eV, and is negative since it favours the minority spin.", "Spins are opposed in half of the Co–Cr pairs at 2.57 Å and in all of the Co–Co pairs at 2.62 Å.", "This is the lowest state found from 24 collinear starts. The list's distances and energies, per Cr or Co atom, are from rougher runs with fewer k-points, on one structure close to the final one. With the two compared states relaxed and with the full k-points, this state lies 59 meV per Cr or Co atom below the state whose large Cr spins are parallel. The list leaves out further states, from +13.3 up."]}}